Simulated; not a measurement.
{"formula": "GeTaSe4", "space_group": "C2/m", "property": "orbital make-up of the electronic states", "method": {"name": "r²SCAN+rVV10, with Löwdin's projections of the states", "program": "our DFT code", "known_error": "In our tests on 61 crystals, our DFT code and VASP agreed within 0.05 eV on a centre and 1 point on a share nine times in ten, but another choice of orbitals often changes a share by 10 to 60% of itself, and typically moves a centre by 0.1 eV, or by 0.3 for an early metal's d and 0.7 for a metal's p."}, "notes": ["Our DFT code projects the states on free atoms' orbitals, made orthogonal by Löwdin's method, and our own script averages over energy, so counts and shares are approximate.", "A shell's centre is the mean energy of the middle 80% of its filled states, over all its element's atoms, and its marks are the means around their 10% and 90% points. Its count includes its share of the bonds, so a formally empty shell has one too.", "Energies are from the Fermi level, and states are counted down to −17 eV. A shell may have gaps between its marks, so its centre is a mean and needn't be a level. Weight in a distant band can pull a mark far out, and the centre too.", "Densities of states are of both spins, and are converged to about 5%, except beside narrow peaks and in dips. Those at the Fermi level are averaged over about 0.1 eV, so beside a steep edge they take in its tail.", "The rest of the states lies in shells that aren't named, such as most elements' outer s, or in no orbital, as between the atoms. Most metals' empty p shells aren't projected on, so their neighbours' counts and shares take in part of that weight.", "These states are calculated without spin–orbit coupling, which would split Se 4p and Ta 5d."], "structure": {"cell": {"a": 13.704, "b": 3.56, "c": 6.54, "beta": 118.34}, "sites": [["Ge", "2a", 0, 0, 0], ["Ta", "2d", 0, 0.5, 0.5], ["Se", "4i", 0.1259, 0, 0.4585], ["Se", "4i", 0.3767, 0, 0.0558]], "relaxed_in": "r²SCAN+rVV10", "starting_structure": "a calculated one from the Alexandria database"}, "values": {"filled_shells": {"Ge 4s": {"electrons_per_atom": 1.6, "centre_eV": -8.13, "lower_mark_eV": -14.1, "upper_mark_eV": -1.4}, "Ge 4p": {"electrons_per_atom": 2.1, "centre_eV": null, "lower_mark_eV": null, "upper_mark_eV": -2.1}, "Ta 5d": {"electrons_per_atom": 3.6, "centre_eV": null, "lower_mark_eV": null, "upper_mark_eV": -1.0}, "Se 4p": {"electrons_per_atom": 4.4, "centre_eV": -2.99, "lower_mark_eV": -5.6, "upper_mark_eV": -1.0}}, "states_at_the_fermi_level_per_eV_per_atom": 0.34, "mean_states_per_eV_per_atom_in_ranges_from_the_fermi_level": {"−1.5 to 0 eV": 0.49, "−0.3 to 0 eV": 0.26, "0 to 0.3 eV": 0.4, "0 to 1.5 eV": 0.36}, "shares_at_the_fermi_level_percent": {"Se 4p": 42, "Ta 5d": 39, "Ge 4s": 14, "Ge 4p": 2, "the rest": 3}, "states_at_the_fermi_level_per_eV_per_atom_of_its_element": {"Ge 4s": 0.28, "Ge 4p": 0.043, "Ta 5d": 0.79, "Se 4p": 0.21}}, "ground_state": {"method": "r²SCAN+rVV10", "program": "our DFT code", "energy_above_hull_meV_per_atom": 58, "magnetic_order": "none"}, "notes_on_the_results": {"notes": ["Part of Ge 4p lies far down, among the s bands, which pull its lower mark down to −13.5 eV, and can pull its centre too, which comes out at −5.78 eV, so neither is given as a value.", "Part of Ta 5d lies far down, among the s bands, which pull its lower mark down to −9.5 eV, and can pull its centre too, which comes out at −3.44 eV, so neither is given as a value.", "Within 1.5 eV of the Fermi level the density of states, per eV and atom and averaged over about 0.1 eV, is highest (0.79) at the lower end of that range. Within 1.5 eV of the Fermi level it is lowest (0.16) at +0.70 eV."]}, "run_times": {"this_property": ["Our DFT code, r²SCAN+rVV10 single point with density of states (6 atoms, 600 k-points, 4,332-point k-mesh for the density of states): 28 s on 16 vCPUs (AMD EPYC)."]}}